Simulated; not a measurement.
{"formula": "GdFe2", "space_group": "Fd-3m", "property": "magnetic ground state among collinear orders", "method": {"name": "r²SCAN", "program": "dft", "known_error": "On metals of V to Ni other than oxides and halides in our tests, it told rightly whether a magnet has a net moment or is an antiferromagnet in 82 of 96, made strong magnets' net moments 14% too large on average, and gave moments to 13 of 22 that have no magnetic order. Its competing phases and elements may have used any of our builds. Put on one zero, their energies agreed within 0.13 meV per atom in nine of ten, but about one magnetic run in fifty ended in another state."}, "notes": ["The moments are spins alone, and a site's is that within a sphere whose radius is about 0.4 of its atom's shortest bond.", "The polarisation is averaged over about 0.1 eV.", "Moments that are too large can reverse the polarisation's sign, as they do in iron.", "r²SCAN puts the magnetic metals Cr, Fe and Co too low in energy beside many of their compounds, so one that has been made can seem unstable, most of all where that element is among its competing phases.", "In our tests r²SCAN made most magnetic metals' net moments too large, a few by over half. A weak moment can be several times too large, and even a large one may not be real."], "caution": "Some of these results are doubtful; see the notes after them.", "values": {"magnetic_order": "ferrimagnetic", "kind_of_order_is_decided_in_this_method": true, "net_moment_μB_per_formula_unit": 3.36, "magnetisation_T": 0.78, "site_moments_μB": {"Gd": 7.62, "Fe": -2.64}, "spin_polarisation_at_fermi_level_percent": 60, "list_of_orders": [{"order": "the ground state's order (spins opposed in none of the Fe–Fe pairs at 2.60 Å, none of the Gd–Gd pairs at 3.18 Å and all of the Fe–Gd pairs at 3.04 Å)", "energy_meV_per_magnetic_atom": -204}, {"order": "spins opposed in none of the Fe–Fe pairs at 2.60 Å, all of the Gd–Gd pairs at 3.18 Å and half of the Fe–Gd pairs at 3.04 Å", "energy_meV_per_magnetic_atom": -97}, {"order": "spins opposed in 1/4 of the Fe–Fe pairs at 2.60 Å, 1/4 of the Gd–Gd pairs at 3.18 Å and 3/8 of the Fe–Gd pairs at 3.04 Å", "energy_meV_per_magnetic_atom": -16.7}, {"order": "parallel spins", "energy_meV_per_magnetic_atom": 0}]}, "measured": ["The measured magnetic order is ferrimagnetic, from magnetisation against temperature (quoted by Hațegan, thesis, 2022).", "The measured net moment is 3.93 μB per formula unit, at 5 K, by SQUID magnetometry, on a polycrystal (Murtaza et al., Chinese Physics B, 2016).", "A real order can be non-collinear, or repeat over a longer distance than any of the few arrangements that are calculated.", "A measured moment includes the orbital part, which a calculation without spin–orbit coupling leaves out.", "Measured: net moment 1.31 μB/atom (at 5 K, by SQUID magnetometry, on a polycrystal).", "Measured: saturation magnetisation 0.51 T (MgCu2 type, 298 K).", "Measured: saturation magnetisation 0.76 T (MgCu2 type, 0 K).", "Measured: saturation moment per atom 1.2 μB (C15 Laves (MgCu2 type))."], "structure": {"origin_choice": 2, "cell": {"a": 7.383}, "sites": [["Gd", "8a", 0.125, 0.125, 0.125], ["Fe", "16d", 0.5, 0.5, 0.5]], "relaxed_in": "r²SCAN", "starting_structure": "a calculated one from the Materials Project"}, "ground_state": {"method": "r²SCAN", "program": "dft", "energy_above_hull_meV_per_atom": 8}, "notes_on_the_results": {"notes": ["By their coarse meshes of k-points, the list's energies can be several meV off.", "Spins are parallel out to 2.61 Å, and opposed in all of the Fe–Gd pairs at 3.06 Å and in none of the Gd–Gd pairs at 3.20 Å.", "This is the lowest state found from 12 collinear starts. The list's distances and energies, per Gd or Fe atom, are from rougher runs with fewer k-points, on the structure relaxed from parallel spins. With the two compared states relaxed and with the full k-points, this state lies 206 meV per Gd or Fe atom below parallel spins. The list leaves out further states, from −16.5 up."]}}